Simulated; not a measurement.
{"what": "The least recoil energy that knocks H off a surface, as in sputtering and in the ion step of plasma atomic layer etching", "surface": "α-cristobalite SiO₂(101) with 2.4 OSiMe₃ and 2.4 OH per nm²", "kick": "It's given to the H atom, along the outward normal.", "series": "Other records change the material, its ending, the modifier, its coverage, the kicked atoms or the angle.", "method": "Born–Oppenheimer molecular dynamics in plane-wave PAW DFT, with r²SCAN in VASP, a cutoff of 400 eV and no dipole correction. It has Γ alone, Gaussian smearing of 0.08 eV, whose free energy it follows, and the PAW files C, H, O and Si.", "search": "The kicked atoms are given one common velocity, and the rest start still, at 0 K. Velocity Verlet moves them on VASP's forces, with no thermostat and a time step that keeps each move under about 0.1 Å. As bonds stretch, the electrons are solved again from spin-polarised starts, and a lower state is taken. A trial near the threshold then goes back to about where that state became the lower. The energy that it still gains is added to the outward motion of the kicked atoms and their ligands. A trial ends once the leading atom has turned back, or has come clear, with whatever it carries, by 2.5 Å more than the covalent radii's sum and at least 4 Å, or by 0.8 Å less once it's over the whole slab and pulled by under 0.2 eV/Å. One that does neither in 1.6 ps or 700 steps, or that nears the slab's next image, counts as not leaving. One that is clear counts as leaving if it has energy to spare. That is its kinetic energy along the normal, less the binding that remains and the numerical drift of the total energy, of which a hot molecule, or one with atoms that weren't kicked, is charged only its rise's share. The binding comes from the slab and the fragment calculated apart, each neutral and as it stands. Kicks are tried until one that takes it off and one that doesn't lie within 6%. That assumes that a stronger kick never does less, which can fail where the atom runs into others or can take them with it. Where that seemed likely, a weaker kick was tried too.", "limits": "This is one site and one direction, and counts only the first flight. What leaves is taken to be neutral, and the electrons stay in their lowest state that was found. Their total spin is free to change, which a real flight may be too quick for, and would then cost more. There are no vibrations, which would spread the threshold, and no spin–orbit coupling, which would lower it for a heavy open-shell atom. It isn't the ion energy at which sputtering begins, since an ion passes on only part of its energy, and that has to be turned outwards.", "check_against_measurements": "Three thresholds in r²SCAN were checked against electron-beam damage. A threshold's largest part is the energy to free an atom, which was checked by 24 elements' cohesive energies, without zero-point or spin–orbit terms. In r²SCAN those are a mean of 0.36 eV (6%) off, and the differences between elements 0.51 eV (25%), of which 94% have the right sign. The three thresholds meet the marks that were set beforehand, and those differences miss theirs, of 20%. Neither check has a surface of this sort, so it's unchecked.", "slab": "C₁₂H₄₈O₆₄Si₃₆, over 163 Å². The slab was cut from the bulk crystal, with two sheets of tetrahedra. Its lowest layers are held at the bulk's places, and their cut bonds are capped with H. Its top was annealed with the learned potential PET-MAD-S 1.6, and r²SCAN+rVV10 then chose among several forms. SiMe₃ took the place of H in half of the silanols. The groups are crowded, and this is one of several ways to place them. Its lattice is r²SCAN+rVV10's, from our DFT code. Its free atoms were relaxed in r²SCAN in VASP, to a largest force of 0.04 eV/Å.", "threshold_in_r²SCAN": {"eV": 4.89, "between_eV": [4.883, 5.152], "found": "where the spare energy vanishes, by interpolation", "the_H_leaves_just_above_it_as": "H", "ratio_to_the_frozen_removal_energy": 1.02}, "the_kicked_atoms": {"about": "In r²SCAN, before the kick. Bonds are judged by distance, up to 1.25 times the covalent radii's sum, but none is counted between a compound's cations, and only one for an H on a non-metal. Bader's charges scatter by about 0.1 e between like atoms.", "kicked_mass_Da": 1.0, "depth_of_the_H_under_the_highest_atom_Å": 0.0, "bonds_to_the_rest_Å": {"H–C": [1.1]}, "Bader_charges_e": {"the_kicked_H": 0.01, "mean_of_the_atoms_that_hold_it": {"C": -0.78}}, "the_slab's_gap_on_these_k_points_eV": 6.01}, "frozen_removal_energy": {"about": "The energy to take the kicked atoms far away with every atom frozen, theirs and the slab's, as single points on the r²SCAN structure. The slab and the free atoms are each neutral, and each the lowest that a few starting spins led to. The other methods start from r²SCAN's electronic states, and only rVV10 has long-range dispersion. Nothing relaxes, so it's more than a desorption energy.", "eV": {"r²SCAN": 4.79, "r²SCAN+rVV10": 4.81, "PBEsol": 5.06, "RPBE": 4.75, "HSE06": 4.87}, "the_methods": "agree that it costs energy", "spread_eV": 0.32, "spread_%_of_r²SCAN's": 6.6, "moments_in_r²SCAN_μB": {"free H": 1, "the slab that is left": 1.0}}, "trials_in_r²SCAN": [{"kick_eV": 4.883, "outcome": "H comes clear, but would fall back", "after_fs": 52, "steps_calculated": 49, "highest_rise_Å": 2.74, "kinetic_energy_along_the_normal_eV": 0.03, "binding_that_remains_eV": 0.01, "spare_eV": 0.0, "gained_by_changes_of_spin_state_eV": 0.01, "drift_of_the_total_energy_%_of_the_kick": 0.4}, {"kick_eV": 5.152, "outcome": "H leaves", "after_fs": 27, "steps_calculated": 37, "highest_rise_Å": 2.93, "kinetic_energy_along_the_normal_eV": 0.23, "binding_that_remains_eV": 0.01, "spare_eV": 0.2, "gained_by_changes_of_spin_state_eV": 0.01, "drift_of_the_total_energy_%_of_the_kick": 0.4}, {"kick_eV": 7.01, "outcome": "H leaves", "after_fs": 9, "steps_calculated": 26, "highest_rise_Å": 2.3, "kinetic_energy_along_the_normal_eV": 2.17, "binding_that_remains_eV": 0.06, "spare_eV": 2.09, "gained_by_changes_of_spin_state_eV": 0.07, "drift_of_the_total_energy_%_of_the_kick": 0.2}], "the_slowest_flight_that_left": {"about": "In r²SCAN, after the kick of 5.152 eV. The rise, the kinetic energy and the pull are along the normal, for the centre of mass of the kicked atoms with any ligands that hung on them, less any that have broken away. Their moment is that within the PAW spheres, which hold only part of it.", "columns": ["fs", "rise_Å", "kinetic_energy_eV", "the_cell's_potential_energy_eV", "pull_back_eV_per_Å", "moment_μB"], "rows": [[1.83, 0.53, 3.36, 1.78, 4.47, 0.0], [4.37, 1.05, 1.35, 3.69, 2.6, 0.22], [8.33, 1.55, 0.56, 4.38, 0.89, 0.33], [13.99, 2.04, 0.3, 4.49, 0.25, 0.37], [20.91, 2.53, 0.24, 4.56, 0.04, 0.38]], "hardest_pull_eV_per_Å": 4.49, "at_a_rise_of_Å": 0.44, "as_H_comes_clear": {"angle_from_the_normal_deg": 25, "kinetic_energy_of_its_sideways_motion_eV": 0.05, "kinetic_energy_of_the_slab_eV": 0.24, "largest_move_of_an_atom_of_the_slab_Å": 1.04}}, "least_energy_of_a_particle_that_could_give_the_kick": {"about": "By the kinematics of one elastic head-on collision, from the r²SCAN threshold. They hold only for one direct hit from behind the atom, as by an electron that has crossed a thin foil, and aren't thresholds for a plasma's ions.", "an_ion_eV": {"He": 7.6, "Ne": 27.0, "Ar": 50.9, "Kr": 104.0, "Xe": 162.0}, "an_electron_keV": 2.24}, "tests_of_the_method": {"The frozen removal energy in r²SCAN on a shifted 2×2 mesh": {"eV": 4.79, "difference_eV": 0.0, "difference_%": 0.0}}, "structure": {"about": "In Å, with atoms counted from 0.", "cell": [[12.857, 0.0, 0.0], [-2.052, 12.692, 0.0], [0.0, 0.0, 26.1]], "symbols": ["O", "O", "O", "O", "Si", "Si", "Si", "Si", "O", "O", "O", "O", "Si", "Si", "Si", "Si", "O", "O", "O", "O", "O", "O", "O", "O", "Si", "Si", "Si", "Si", "O", "O", "O", "O", "Si", "Si", "Si", "Si", "O", "O", "O", "O", "O", "O", "O", "O", "O", "O", "O", "O", "O", "O", "O", "O", "Si", "Si", "Si", "Si", "O", "O", "O", "O", "Si", "Si", "Si", "Si", "O", "O", "O", "O", "O", "O", "O", "O", "Si", "Si", "Si", "Si", "O", "O", "O", "O", "Si", "Si", "Si", "Si", "O", "O", "O", "O", "H", "H", "H", "H", "H", "H", "H", "H", "O", "O", "O", "O", "H", "H", "H", "H", "O", "Si", "C", "H", "H", "H", "C", "H", "H", "H", "C", "H", "H", "H", "O", "Si", "C", "H", "H", "H", "C", "H", "H", "H", "C", "H", "H", "H", "O", "Si", "C", "H", "H", "H", "C", "H", "H", "H", "C", "H", "H", "H", "O", "Si", "C", "H", "H", "H", "C", "H", "H", "H", "C", "H", "H", "H"], "positions": [[7.535, 10.621, 3.332], [5.86, 1.102, 3.332], [11.262, 7.448, 3.332], [2.133, 4.275, 3.332], [8.264, 12.061, 3.355], [6.589, 2.542, 3.355], [-0.866, 8.888, 3.355], [2.862, 5.715, 3.355], [9.266, 0.518, 3.774], [5.539, 3.691, 3.774], [10.942, 10.037, 3.774], [1.812, 6.864, 3.774], [3.929, 9.813, 3.843], [2.254, 0.294, 3.843], [7.656, 6.64, 3.843], [11.383, 3.467, 3.843], [5.402, 9.162, 3.898], [1.675, 12.335, 3.898], [9.129, 5.989, 3.898], [0.0, 2.816, 3.898], [4.058, 11.358, 4.29], [2.383, 1.84, 4.29], [7.785, 8.186, 4.29], [11.512, 5.013, 4.29], [6.907, 9.536, 4.345], [5.232, 0.017, 4.345], [10.634, 6.363, 4.345], [1.505, 3.19, 4.345], [9.48, 12.096, 4.414], [7.806, 2.577, 4.414], [0.351, 8.923, 4.414], [4.078, 5.75, 4.414], [9.103, 1.722, 4.841], [5.376, 4.891, 4.851], [10.777, 11.235, 4.859], [1.648, 8.069, 4.844], [2.956, 9.016, 4.861], [-0.775, 12.19, 4.862], [6.68, 5.845, 4.863], [10.409, 2.672, 4.862], [6.918, 10.131, 5.857], [5.268, 0.625, 5.845], [10.663, 6.981, 5.841], [1.503, 3.776, 5.863], [8.898, 1.124, 6.319], [5.184, 4.301, 6.34], [10.587, 10.657, 6.356], [1.441, 7.495, 6.333], [5.871, 8.218, 7.307], [2.117, 11.4, 7.245], [9.609, 5.052, 7.246], [0.484, 1.877, 7.356], [6.507, 9.701, 7.362], [4.837, 0.178, 7.337], [10.245, 6.536, 7.337], [1.119, 3.361, 7.382], [5.409, 10.712, 7.982], [3.737, 1.198, 7.933], [9.136, 7.54, 7.944], [0.033, 4.375, 8.024], [9.595, 1.155, 7.773], [5.857, 4.319, 7.811], [-1.627, 10.663, 7.844], [2.13, 7.53, 7.791], [11.092, 0.571, 7.704], [7.369, 3.768, 7.749], [-0.115, 10.103, 7.788], [3.624, 6.938, 7.712], [2.197, 9.033, 8.389], [-1.566, 12.164, 8.45], [5.899, 5.824, 8.407], [9.673, 2.662, 8.356], [5.094, 7.219, 8.315], [1.381, 10.426, 8.314], [8.867, 4.057, 8.287], [12.546, 0.871, 8.347], [7.78, 9.74, 8.348], [6.108, 0.209, 8.328], [11.528, 6.579, 8.311], [2.42, 3.417, 8.336], [5.315, 12.055, 8.885], [3.639, 2.504, 8.882], [8.999, 8.839, 8.907], [-0.086, 5.734, 8.901], [8.717, 0.238, 8.752], [4.998, 3.373, 8.789], [10.348, 9.724, 8.813], [1.268, 6.603, 8.775], [8.755, 12.333, 2.0], [7.08, 2.814, 2.0], [-0.375, 9.16, 2.0], [3.353, 5.987, 2.0], [3.405, 9.703, 2.474], [1.73, 0.184, 2.474], [7.132, 6.53, 2.474], [10.859, 3.357, 2.474], [5.032, 7.808, 9.825], [1.414, 11.071, 9.802], [8.901, 4.652, 9.794], [12.442, 1.46, 9.854], [4.664, 8.687, 9.975], [1.063, 11.958, 9.944], [8.459, 5.487, 9.989], [12.068, 2.336, 9.998], [5.148, 11.709, 10.447], [5.458, 12.626, 11.813], [7.28, 12.638, 12.204], [9.907, 0.333, 11.358], [9.515, 0.614, 13.054], [7.682, 11.657, 12.463], [7.002, 1.687, 11.445], [7.681, 2.141, 10.716], [5.99, 1.742, 11.037], [7.04, 2.309, 12.346], [4.456, 11.868, 13.183], [4.82, 10.87, 13.437], [4.494, 12.479, 14.091], [3.408, 11.771, 12.889], [-0.292, 5.424, 10.467], [-0.157, 6.426, 11.803], [11.612, 5.673, 13.11], [11.662, 6.233, 14.049], [10.567, 5.636, 12.794], [11.929, 4.646, 13.316], [1.6, 6.523, 12.404], [2.28, 6.826, 11.603], [1.658, 7.288, 13.188], [1.967, 5.587, 12.826], [-0.646, 8.144, 11.293], [0.027, 8.501, 10.506], [11.191, 8.216, 10.915], [-0.548, 8.844, 12.129], [8.722, 8.353, 10.409], [8.104, 8.149, 11.935], [9.368, 8.71, 13.179], [9.679, 9.743, 12.99], [8.918, 8.678, 14.178], [10.263, 8.089, 13.197], [6.553, 9.142, 12.191], [6.611, 9.67, 13.147], [6.389, 9.885, 11.409], [5.676, 8.491, 12.219], [7.654, 6.36, 12.181], [8.483, 5.652, 12.127], [7.203, 6.255, 13.175], [6.881, 6.059, 11.464], [3.391, 2.017, 10.395], [3.183, 2.667, 11.918], [3.771, 1.445, 13.186], [4.853, 1.323, 13.19], [3.473, 1.793, 14.181], [3.317, 0.46, 13.039], [4.203, 4.223, 11.986], [3.877, 4.963, 11.249], [4.161, 4.698, 12.971], [5.25, 3.986, 11.773], [1.369, 2.928, 12.196], [1.187, 3.321, 13.201], [0.927, 3.62, 11.475], [0.842, 1.973, 12.108]], "held_atoms": [0, 1, 2, 3, 4, 5, 6, 7, 8, 9, 10, 11, 12, 13, 14, 15, 16, 17, 18, 19, 20, 21, 22, 23, 24, 25, 26, 27, 28, 29, 30, 31, 88, 89, 90, 91, 92, 93, 94, 95], "kicked_atoms": [136], "direction_of_the_kick": [0, 0, 1], "moves_of_over_0.2_Å_by_the_end_of_the_trial_at_5.152_eV": {"H 135": [-0.52, -0.15, 0.89], "H 136": [0.82, 0.05, 2.93], "H 137": [-0.41, -0.1, 0.75]}}, "run_times": ["r²SCAN relaxation in VASP (160 atoms): 1,295 s on 32 vCPUs (AMD EPYC).", "single point in VASP (r²SCAN), 7 runs (159 to 160 atoms): 108 to 554 s each on 32 vCPUs (AMD EPYC, Intel Xeon).", "single points of a free atom or molecule in VASP, in several spin states (r²SCAN) (1 atoms): 19 s on 16 vCPUs (Intel Xeon).", "a leg of a r²SCAN trajectory in VASP, 4 runs (160 atoms): 2,307 to 3,910 s each on 32 vCPUs (AMD EPYC).", "single points in VASP (r²SCAN, r²SCAN+rVV10, PBEsol, RPBE), 2 runs (159 to 160 atoms): 162 to 278 s each on 32 vCPUs (AMD EPYC).", "single points of a free atom or molecule in VASP, in several spin states (r²SCAN, r²SCAN+rVV10, PBEsol, RPBE) (1 atoms): 44 s on 16 vCPUs (Intel Xeon).", "r²SCAN single point in VASP, with Bader's charges by critic2 (160 atoms): 120 s on 32 vCPUs (AMD EPYC).", "single points in VASP (r²SCAN, HSE06), 2 runs (159 to 160 atoms): 545 to 1,121 s each on 32 vCPUs (AMD EPYC).", "single points of a free atom or molecule in VASP, in several spin states (r²SCAN, HSE06) (1 atoms): 64 s on 16 vCPUs (AMD EPYC)."]}